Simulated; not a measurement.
{"formula": "As2Se3", "space_group": "P2_1/c", "property": "point defect", "of": {"defect": "Al on As's site", "site": ["As", "4e", 0.374, 0.1972, 0.7646]}, "method": {"name": "HSE06 supercell at one k-point, with the atoms relaxed from where r²SCAN+rVV10 left them after a search in PBEsol, and corrected for its size, with r²SCAN+rVV10's changes of energy in a larger supercell of 120 atoms", "program": "VASP 6.6.1, with our DFT code for the band gap and the permittivities, and pydefect 0.10.1 for the correction", "known_error": "This sort of defect wasn't checked systematically, but donors' levels deeper than 0.1 eV were 0.3 eV from measured ones on average, and anion vacancies' 0.5 eV; those tests had no larger supercell and no relaxation in the hybrid."}, "notes": ["Only the nearest neighbours are listed, so longer bonds may be left out. An element's sites are numbered in the order in which the structure lists them.", "The remaining notes are on the crystal's structure and ground state.", "The gap in r²SCAN+rVV10 is typically 20 to 30% too narrow, by our tests."], "caution": "Some of these results are doubtful; see the notes after them.", "structure": {"cell": {"a": 4.327, "b": 10.001, "c": 12.799, "beta": 109.23}, "sites": [["As", "4e", 0.1074, 0.1756, 0.4892], ["As", "4e", 0.374, 0.1972, 0.7646], ["Se", "4e", 0.1291, 0.6195, 0.5972], ["Se", "4e", 0.3164, 0.0914, 0.3468], ["Se", "4e", 0.4409, 0.7022, 0.3782]], "relaxed_in": "r²SCAN+rVV10", "starting_structure": "a measured one from the Crystallography Open Database"}, "values": {"host_band_gap_eV": 2.07, "stable_charges": [0], "further_charges_may_be_stable": true, "transition_levels": []}, "ground_state": {"method": "r²SCAN+rVV10", "program": "our DFT code", "energy_above_hull_meV_per_atom": 0, "magnetic_order": "none"}, "notes_on_the_results": {"notes": ["Charges from 0 to −2 were calculated, in a supercell of 60 atoms whose images lie 10.0 Å apart. There, at one mean-value k-point, away from Γ, VASP relaxed 18 defect structures with PBEsol, and then, with r²SCAN+rVV10, the best at each charge that the defect held. A relaxation stops, often at its first step in the second functional, once it is predicted to gain under 4 meV more in the first or 8 meV in the second, and that gain is counted. One that runs out of steps may have up to 50 meV left. The size correction (after Kumagai and Oba) uses a static permittivity of 7.4 to 14.9 by axis. Each of two sites of As had its own search through the charges. The numbers here are for the site As2, on which the defect costs least in r²SCAN+rVV10, to within 0.05 eV, at a charge of 0.", "VASP then relaxed the perfect cell and three of the defect's structures in HSE06, on the same lattice but without dispersion forces. The perfect cell's atoms moved by up to 0.04 Å, which gained 0.13 eV, and the defect's structures were given the same moves beforehand. The valence-band top is the perfect cell's highest level, moved by r²SCAN's step from its k-point to the true top. The gap of 2.07 eV is HSE06's by our DFT code on r²SCAN's structure, plus the 0.07 eV by which relaxing widened it at the cell's k-point.", "A charge of −2 isn't counted, since its last carriers may belong to the host, and stay near the defect only in so small a cell. But it may be a real state of the defect.", "With r²SCAN+rVV10, VASP also relaxed the states that are stable or nearly so in a larger supercell, of 120 atoms whose images lie 15.7 Å apart, and corrected them likewise. That changed their energies by −0.02 eV at 0, +0.01 eV at −1 and 0.00 eV at −2. HSE06 wasn't run in that cell, and its energies at those charges are given the same changes.", "As the Fermi level rises through the gap, the defect's charge seems to go from 0 to −2. (0/−2) isn't settled, and came out 2.05 eV above the valence-band top and 0.02 eV below the conduction-band bottom. It takes more than one electron at once, but there the charge −1 lies 0.05 eV higher, so near that a negative U isn't shown. No positive state was found to be stable in the gap.", "Counting from the valence-band top, the study from r²SCAN+rVV10's energies, in HSE06's gap of 2.00 eV on r²SCAN's structure, has no level in the gap.", "At a charge of −2, it has 4 Se at 2.35 to 2.50 Å, where As had 3 Se at 2.39 to 2.42 Å, and lies 0.7 Å off the site, and 2 Se atoms have moved 0.8 to 1.1 Å off their sites. At a charge of 0, it has 4 Se at 2.36 to 2.54 Å, where As had 3 Se at 2.39 to 2.42 Å, and lies 0.5 Å off the site, and one Se atom has moved 0.9 Å towards the defect's site.", "The defect's own relaxation in HSE06 gained 0.01 eV at 0, 0.02 eV at −1 and 0.13 eV at −2.", "No run was made at a positive charge, since the search stops where PBEsol shows no level of the defect's own for more holes, so such a state isn't ruled out. That near the conduction-band bottom, and at so high a charge, (0/−2) may not lie in the gap at all, given the error of the correction for the cell's size. Not every starting structure settled in the search for a distortion that traps a hole at a charge of −2, so a lower state at a charge of −1 may have been missed.", "The levels on the other site are only for information, and are from r²SCAN+rVV10's energies in the first supercell, counted from HSE06's valence-band top. On As1 it costs 0.30 eV more in mid-gap, and has (0/−1) at 1.57 eV; (−1/−2) at 1.86 eV."]}, "run_times": {"this_property": ["Our DFT code, r²SCAN single point (20 atoms, 20 k-points): 11 s on 4 vCPUs (AMD EPYC).", "Our DFT code, r²SCAN single point (20 atoms, 84 k-points): 28 s on 16 vCPUs (Intel Xeon).", "Our DFT code, r²SCAN single point with band energies, 4 runs (20 atoms): from 7 s (48 k-points, bands at 4 k-points) to 19 s (20 k-points, bands at 61 k-points) on 16 vCPUs, summing to 57 s.", "Our DFT code, HSE06 single point with band energies (20 atoms, 24 k-points, bands at 6 k-points): 3.5 min on 32 vCPUs (AMD EPYC).", "Our DFT code, r²SCAN DFPT Γ-point phonons, permittivity and Born charges with their ground state (20 atoms, 45 k-points, 140-point k-mesh for the density and further k-points of its own for the field's response): 4.2 min on 16 vCPUs (AMD EPYC).", "pydefect, finite-size charge corrections, 25 runs: 2 to 5 s each on 4 vCPUs, summing to 66 s.", "Its runs, timed or not, include those on the perfect crystal, and the semilocal search for the defect's structures."]}}